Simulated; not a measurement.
{"formula": "CaCdI4", "space_group": "C2/m", "property": "electric field gradients and quadrupole couplings", "method": {"name": "r²SCAN+rVV10", "program": "dft", "known_error": "In our tests on 74 crystals, 83 quadrupole couplings of various elements lay typically 10% from the measured ones, and within 25% four times in five, though small ones can be far off."}, "notes": ["The gradients are for atoms at rest. Vzz is the tensor's principal value of largest size. A coupling is the size of eQVzz/h, for the isotope's tabulated quadrupole moment Q (Stone, IAEA, INDC(NDS)-0833, 2021). A site's number counts its element's sites in the structure's order.", "Spin–orbit coupling is left out, which can move the gradients at and beside I. In our tests it moved some heavy elements' by next to nothing, and Bi's in Bi₂Se₃ by over half.", "The remaining notes are on the crystal's structure and ground state.", "The gap of a halide in r²SCAN+rVV10 is typically 25 to 35% too narrow, by our tests.", "With spin–orbit coupling a gap in r²SCAN+rVV10 is usually too narrow, so it needn't be nearer the real one than the gap without."], "caution": "Some of these results are doubtful; see the notes after them.", "values": {"sites": {"Ca": {"Vzz_1e21_V_per_m2": 0.36, "asymmetry": 0.8, "isotope": "43Ca", "quadrupole_coupling_size_MHz": 0.356, "highest_NQR_line_MHz": 0.071}, "Cd": {"Vzz_1e21_V_per_m2": 0.69, "asymmetry": 0.42}, "I1": {"Vzz_1e21_V_per_m2": -14.0, "asymmetry": 0.63, "Vzz_axis": "towards a neighbouring Ca", "isotope": "127I", "quadrupole_coupling_size_MHz": 234, "highest_NQR_line_MHz": 65.7}, "I2": {"Vzz_1e21_V_per_m2": 13.9, "asymmetry": 0.08, "Vzz_axis": "towards a neighbouring Cd", "isotope": "127I", "quadrupole_coupling_size_MHz": 232, "highest_NQR_line_MHz": 69.5}}}, "structure": {"cell": {"a": 15.834, "b": 4.347, "c": 7.547, "beta": 118.46}, "sites": [["Ca", "2a", 0, 0, 0], ["Cd", "2d", 0, 0.5, 0.5], ["I", "4i", 0.125, 0, 0.469], ["I", "4i", 0.3731, 0, 0.05]], "relaxed_in": "r²SCAN+rVV10", "starting_structure": "a calculated one from the Alexandria database"}, "ground_state": {"method": "r²SCAN+rVV10", "program": "dft", "energy_above_hull_meV_per_atom": 13, "magnetic_order": "none"}, "notes_on_the_results": {"notes": ["By Löwdin's projections, I1's p orbital along the axis of Vzz holds 1.86 electrons, and the two across it 1.82 each on average; I2's p orbital along the axis of Vzz holds 1.80 electrons, and the two across it 1.83 each on average. These counts move charge from anions to cations, so they compare only between sites with like neighbours, and to about 0.03 electron. In our tests an imbalance of under 0.2 electron followed the gradient poorly.", "Where the asymmetry is near 1, Vzz's sign and axis say little."]}, "run_times": {"this_property": ["r²SCAN+rVV10 single point with electric field gradients (6 atoms, 200 k-points): 33 s on 4 vCPUs (Intel Xeon).", "r²SCAN+rVV10 single point (6 atoms, 200 k-points): 30 s on 4 vCPUs (Intel Xeon).", "Together these used 4.2 vCPU-minutes."]}}